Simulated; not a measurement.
{"formula": "Fe2CoRh", "space_group": "P4/mmm", "property": "magnetocrystalline anisotropy and orbital moments", "method": {"name": "r²SCAN with spin–orbit coupling, in the projected form, by second variation, summed by tetrahedra", "program": "dft", "known_error": "On 20 ferromagnetic metals in our tests, given their measured structures and orders, it had the measured easy direction for 16 and the anisotropy constant within a factor of two for 10, but another order can reverse its sign. r²SCAN has no unique form for spins that can tilt. On 60 random magnets with small cells, in the DFT code but with smearing, older PAW data and coarser k-meshes, the spin–orbit part in its multicollinear form, which we trust less, differed from the projected form's by a median of 21%, and had the other sign for 6. In the projected form, second variation came within 10% of self-consistent runs for 56 of the 58 of those that had both."}, "notes": ["The anisotropy is for 0 K, and includes the dipolar energy. We haven't tested the orbital moments against measurements.", "The remaining notes are on the crystal's structure and ground state.", "r²SCAN puts the magnetic metals Cr, Fe and Co too low in energy beside many of their compounds, so one that has been made can seem unstable, most of all where that element is among its competing phases.", "r²SCAN can give a metal moments that are too large, or that the real one lacks, and can choose the wrong order."], "caution": "Some of these results are doubtful; see the notes after them.", "values": {"anisotropy_constant_MJ_per_m3": 0.024, "anisotropy_energy_meV_per_magnetic_atom": 0.0025, "easy_axis": "c", "direction_is_clear_of_the_k_point_error": false, "spin_magnetisation_T": 2.16, "orbital_moments_μB": {"spins along c": {"Fe": 0.062, "Co": 0.063, "Rh": 0.061}, "spins along a": {"Fe": 0.063, "Co": 0.063, "Rh": 0.063}}}, "structure": {"cell": {"a": 2.911, "c": 5.866}, "sites": [["Fe", "2g", 0, 0, 0.235], ["Co", "1c", 0.5, 0.5, 0], ["Rh", "1d", 0.5, 0.5, 0.5]], "relaxed_in": "r²SCAN", "starting_structure": "a calculated one from the Alexandria database"}, "ground_state": {"method": "r²SCAN", "program": "dft", "energy_above_hull_meV_per_atom": 11, "magnetic_order": "ferromagnetic"}, "notes_on_the_results": {"notes": ["Spin–orbit coupling is added to the collinear state by second variation. In r²SCAN the spin moments within atomic spheres are Fe 3.27, Co 2.00, Rh 1.02 μB. The magnetic atoms are taken to be those of Fe and Co.", "The easy axis comes out as c. Spins at right angles to it, along a, cost 0.0025 meV per magnetic atom more, so K = 0.0238 MJ/m³, to within about 0.0321 from the k-points and how they are summed. K is too near its error, so which direction is easier isn't settled.", "In meV per magnetic atom, the energy along a less that along c is made of +0.0140 from spin–orbit coupling in second variation with smearing, −0.0053 from removing the smearing and −0.0062 from the dipolar fields between the atoms (without a sample's shape). Half the change in each element's spin–orbit energy is Fe −0.0171, Co −0.0103, Rh +0.0398. That splits what two elements cause together equally between them, and would add up to the first part if second order were exact.", "Orbital moments are means over a site's atoms, projected on orthogonalised (Löwdin) atomic orbitals, in second variation, and positive where parallel to the atom's spin.", "The anisotropy field 2|K|/M would be 0.0277 T and the hardness 0.08, but no field, magnetic hardness or energy product is given as a value, since K's sign isn't settled.", "The elements' parts nearly cancel, so second variation may be far off a self-consistent result.", "The dipolar part is summed over the spin density of the run without spin–orbit coupling. It leaves out each atom's field on itself, taking an atom to be all the points that lie nearest to it. With touching spheres as the atoms, it would be −0.0060 meV per magnetic atom, in place of −0.0062.", "In its projected form, r²SCAN sees the spin density only along the direction that is being tested, so a tilt of the spins away from that direction has no exchange field.", "The finest k-mesh has 9,464 points. The directions' energies are summed on it by tetrahedra, which have no smearing but converge more slowly with the k-mesh. The density, the spin and orbital moments and the elements' shares have a Gaussian smearing of 0.1 eV. The PAW data and the cutoff, of 561 eV, are the defaults of the DFT code.", "The remaining notes are on the crystal's structure and ground state.", "The ground state leaves out spin–orbit coupling, which is strong on Rh, and can change or remove the moments, and with them the order and any gap."]}, "run_times": {"this_property": ["r²SCAN single point (4 atoms, 1,183 k-points, spin-polarised): 16 s on 4 vCPUs (Intel Xeon).", "NumPy and SciPy, dipolar sum over the spin density: 2 s on 4 vCPUs (Intel Xeon).", "r²SCAN single point with force-theorem magnetic anisotropy, continued from the converged state (4 atoms, 1,183 k-points, 9,464-point k-mesh for the non-self-consistent bands, spin-polarised): 2.5 min on 4 vCPUs (Intel Xeon).", "Together these used 11 vCPU-minutes."]}}